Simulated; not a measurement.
{"formula": "BaIn4Sn2", "space_group": "P4_2/mnm", "property": "relaxed structure and formation energy", "method": {"name": "r²SCAN", "program": "dft", "known_error": "On alloys and other crystals with few anions or none in our tests, it missed measured formation enthalpies by 0.05 eV per atom and volumes by 1.5% on average. Its competing phases and elements may have used any of our builds. Put on one zero, their energies agreed within 0.13 meV per atom in nine of ten, but about one magnetic run in fifty ended in another state."}, "notes": ["A learned potential took the relaxation's first steps, and DFT finished it. No distortion of lower symmetry was looked for, except any that an order of spins or orbitals brings, so the crystal may be unstable against one.", "The values with spin–orbit coupling rest on a further run, with no atom moved. All the others leave it out.", "The hull is built from a list of measured and predicted phases of these elements, in the same method. Most of those were relaxed by a learned potential and then loosely by DFT, which in a few left the potential's cell as it was.", "The states at the Fermi level are averaged over about 0.1 eV.", "The formation energy is relative to bcc Ba, tetragonal In and grey Sn.", "Our list of phases has no other structure of this formula, so none was compared.", "r²SCAN puts grey tin, the reference for Sn, about 0.1 eV per atom too far below white tin, the metal (against the real difference in Mehl et al., arXiv:2010.07168). So a metal's formation energy can be about 0.1 eV too high for each Sn atom, as our fit to measured intermetallics also finds, with a wide scatter. That changes its energy above the hull only where elemental Sn is a competing phase."], "values": {"formation_energy_eV_per_atom": -0.281, "energy_above_hull_meV_per_atom": 85, "cohesive_energy_eV_per_atom": 2.87, "band_gap_eV": 0.0, "states_at_fermi_level_per_eV_per_atom": 0.36, "unenhanced_sommerfeld_coefficient_mJ_per_K2_per_mol_of_atoms": 0.84, "density_g_per_cm3": 6.53, "volume_Å3_per_atom": 30.31, "magnetic_order": "none", "formation_energy_with_spin_orbit_eV_per_atom": -0.282, "band_gap_with_spin_orbit_eV": 0.0, "states_at_fermi_level_with_spin_orbit_per_eV_per_atom": 0.36, "dimensions_of_bonding": 3, "is_polar": false, "nearest_neighbours_Å": {"In–Sn": 3.04, "Ba–Sn": 3.71}, "neighbours": {"Ba": "6 Sn (2 at 3.71 and 4 at 3.77 Å) and 12 In (4 at 4.11 and 8 at 4.13 Å)", "In": "3 Sn (1 at 3.04 and 2 at 3.14 Å), 6 In (1 at 3.22, 4 at 3.36 and 1 at 3.46 Å) and 3 Ba (1 at 4.11 and 2 at 4.13 Å)", "Sn": "6 In (2 at 3.04 and 4 at 3.14 Å) and 3 Ba (1 at 3.71 and 2 at 3.77 Å)"}, "lowest_mixture_of_other_formulas": [{"formula": "BaIn4", "space_group": "I4/mmm", "share_of_atoms": 0.714, "formation_energy_eV_per_atom": -0.513, "structure_is_from": "the Materials Project"}, {"formula": "Sn", "share_of_atoms": 0.286}], "energy_above_that_mixture_meV_per_atom": 85}, "structure": {"cell": {"a": 9.265, "c": 4.943}, "sites": [["Ba", "2a", 0, 0, 0], ["In", "8i", 0.1524, 0.5839, 0], ["Sn", "4f", 0.2831, 0.2831, 0]], "relaxed_in": "r²SCAN", "before_relaxation": {"source": "a calculated one from the Alexandria database", "space_group": "P4_2/mnm", "cell": {"a": 9.543, "c": 4.798}, "sites": [["Ba", "2a", 0, 0, 0], ["In", "8i", 0.1546, 0.5828, 0], ["Sn", "4f", 0.2863, 0.2863, 0]]}}, "notes_on_the_results": {"notes": ["The relaxed crystal is itself among the listed phases, one from Alexandria.", "No moments survive from a start with parallel spins."]}, "run_times": {"relaxation_and_ground_state": ["The learned potential PET-MAD, first guess at the structure, which DFT may not use (14 atoms): 12 s on 4 vCPUs (Intel Xeon).", "r²SCAN single point, 4 runs (14 atoms): from 10 s (72 k-points, light settings) to 19 s (24 k-points, spin-polarised) on 4 vCPUs, summing to 58 s.", "r²SCAN relaxation, 2 runs (14 atoms, 4 steps): 11 s (90 k-points) and 19 s (250 k-points) on 16 vCPUs (AMD EPYC).", "r²SCAN single point with band energies (14 atoms, 108 k-points, bands at 78 k-points): 15 s on 16 vCPUs (AMD EPYC).", "r²SCAN single point with density of states (14 atoms, 54 k-points, 432-point k-mesh for the density of states): 11 s on 16 vCPUs (AMD EPYC).", "r²SCAN+SOC single point with density of states (14 atoms, 54 k-points, 432-point k-mesh for the density of states): 39 s on 16 vCPUs (AMD EPYC).", "Together these used 30 vCPU-minutes."]}}